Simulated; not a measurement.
{"formula": "Li6TiI8", "space_group": "R-3m", "property": "magnetic ground state among collinear orders", "method": {"name": "r²SCAN+U+rVV10 (U = 1.4 eV on Ti)", "program": "dft", "known_error": "On oxides and halides with a U in our tests, it told rightly whether a magnet has a net moment or is an antiferromagnet in 158 of 184, missed measured ordered moments by 0.3 μB on average, and gave an order to 10 of 11 that really have none. Its competing phases and elements may have used any of our builds. Put on one zero, their energies agreed within 0.13 meV per atom in nine of ten, but about one magnetic run in fifty ended in another state."}, "notes": ["The moments are spins alone, and a site's is that within a sphere whose radius is about 0.4 of its atom's shortest bond.", "The values with spin–orbit coupling rest on a further run, with no atom moved and the spins started along c. All the others leave it out.", "In our tests on five chlorides and bromides, the gap in r²SCAN with a U was up to 1.5 eV too narrow.", "With a U, an order of the d orbitals can distort a crystal far more than it really does."], "caution": "Some of these results are doubtful; see the notes after them.", "values": {"magnetic_order": "antiferromagnetic", "kind_of_order_is_decided_in_this_method": false, "net_moment_μB_per_formula_unit": 0.0, "site_moments_μB": {"Ti": [1.71, -1.71]}, "with_spin_orbit": {"sizes_of_spin_moments_μB": {"Ti": 1.71}}, "without_it_on_the_same_k_points": {"sizes_of_spin_moments_μB": {"Ti": 1.71}}, "list_of_orders": [{"order": "the ground state's order (spins opposed in 2/3 of the Ti–Ti pairs at 8.42 Å)", "energy_meV_per_magnetic_atom": -0.4}, {"order": "spins opposed in 1/3 of the Ti–Ti pairs at 8.42 Å", "energy_meV_per_magnetic_atom": -0.3}, {"order": "spins opposed in all of the Ti–Ti pairs at 8.42 Å", "energy_meV_per_magnetic_atom": -0.1}, {"order": "parallel spins", "energy_meV_per_magnetic_atom": 0}]}, "structure": {"cell": {"a": 8.44, "c": 20.602}, "sites": [["Li", "9d", 0.5, 0, 0.5], ["Li", "9e", 0.5, 0, 0], ["Ti", "3a", 0, 0, 0], ["I", "6c", 0, 0, 0.2498], ["I", "18h", 0.1649, 0.8351, 0.0821]], "relaxed_in": "r²SCAN+U+rVV10 (U = 1.4 eV on Ti)", "starting_structure": "a calculated one from the Open Quantum Materials Database"}, "ground_state": {"method": "r²SCAN+U+rVV10", "program": "dft", "energy_above_hull_meV_per_atom": 2}, "notes_on_the_results": {"notes": ["By their coarse meshes of k-points, the list's energies can be several meV off.", "The crystal's structure is within 0.1 Å of space group Fm-3m.", "The crystal's relaxation began in space group Fm-3m with 15 atoms in the primitive cell, and didn't keep that symmetry.", "The magnetic order is undecided, since the lowest states are too close to rank with confidence. One of them has a net moment of 2.0 μB per formula unit, and the values are for another. Spins are opposed in 2/3 of the Ti–Ti pairs at 8.42 Å and in 2/3 at 8.44 Å. The spins form alternating (1 −1 2) layers, 6.0 Å apart. In the usual cubic axes of the undistorted crystal, they are (100) layers. With its spins parallel, the net moment is 2.00 μB per formula unit, which counts the spin outside the spheres too. The spins lie 8.4 Å or more apart and hardly couple, so they would be paramagnetic at all but the lowest temperatures.", "This is the lowest state found from five collinear starts. The list's distances and energies, per Ti, are from rougher runs with fewer k-points, on the structure relaxed from parallel spins. With the full k-points, and relaxed only where that promised a gain, this state lies 0.4 meV per Ti below parallel spins. Relaxing this order promised next to no gain, so its structure is the one to which the parallel start relaxed. The gap depends on the order: in r²SCAN+U+rVV10 and on the same k-points, another state, with a net moment of 2.0 μB per formula unit, has a gap that is 0.11 eV narrower. The list leaves out the state without moments, which lies at +2092.", "The electrons with a U may settle in several states, and this is the lowest that a search found in this cell. The orbitals with a U have less symmetry than the starting structure, and the atoms were free to follow. A run that starts from free atoms' orbitals, with high parallel spins, ends instead in a metal. That lies 46 meV per atom above the lowest state that a search of the orbitals finds, with both on a starting guess that a learned potential had relaxed and DFT hadn't."]}}